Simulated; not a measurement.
{"formula": "LaPd2Au3", "space_group": "P6/mmm", "property": "Mössbauer parameters", "of": {"nucleus": "197Au"}, "method": {"name": "r²SCAN", "program": "dft", "known_error": "Those of linear gold(I) were 11 to 38% too small, and those of square-planar gold(III) up to 1.9 mm/s off, most of all where the measured one is near zero."}, "notes": ["Spin–orbit coupling is left out, which can move the gradients at and beside Au. In our tests it moved some heavy elements' by next to nothing, and Bi's in Bi₂Se₃ by over half.", "Where the asymmetry is near 1, the signs and Vzz's axis say little."], "caution": "The crystal's structure or ground state is in some doubt; see the notes after the results.", "values": {"sites": {"Au": {"isomer_shift_mm_per_s": null, "quadrupole_splitting_mm_per_s": -2.82, "Vzz_1e21_V_per_m2": -23.4, "asymmetry": 0.94, "Vzz_axis": "at right angles to c"}}}, "structure": {"cell": {"a": 5.484, "c": 4.579}, "sites": [["La", "1a", 0, 0, 0], ["Pd", "2c", "1/3", "2/3", 0], ["Au", "3g", 0.5, 0, 0.5]], "relaxed_in": "r²SCAN", "starting_structure": "a calculated one from the Open Quantum Materials Database"}, "ground_state": {"method": "r²SCAN", "program": "dft", "energy_above_hull_meV_per_atom": 55, "magnetic_order": "none"}, "notes_on_the_results": {"notes": ["The parameters are for atoms at rest. Velocities are for the γ ray of 77.3 keV. The splitting has the sign of eQVzz, for the ground level's tabulated quadrupole moment Q of +547 mb (Stone, IAEA, INDC(NDS)-0833, 2021).", "At Au the isomer shift comes out as +2.12 mm/s.", "By Löwdin's projections in the DFT code, Au's d orbitals hold 9.68 electrons, and dxy + dx²−y² − (dxz + dyz)/2 − dz² is +0.03, with z along the axis of Vzz. These counts move charge from anions to cations, so they compare only between sites with like neighbours, and to about 0.03 electron. A positive imbalance makes Vzz more positive, but uneven p orbitals, which aren't counted, often outweigh it.", "The isomer shift is against a source in Pt, from the density at the nucleus by a straight line that is fitted to the measured shifts of 12 sites. It misses those by nearly a fifth of their range, so the shift isn't given as a value.", "The remaining notes are on the crystal's structure and ground state.", "The crystal lies 55 meV per atom above another structure of this formula, one built by analogy with a form of CePt₂Au₃, in space group Imm2."]}, "run_times": {"this_property": ["r²SCAN single point with electric field gradients (6 atoms, 4,050 k-points): 90 s on 4 vCPUs (Intel Xeon).", "r²SCAN single point with electric field gradients on a coarser k-mesh as a check (6 atoms, 2,016 k-points): 67 s on 4 vCPUs (Intel Xeon).", "r²SCAN single point (6 atoms, 891 k-points): 15 s on 4 vCPUs (AMD EPYC).", "Together these used 11 vCPU-minutes."]}}